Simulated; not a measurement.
{"formula": "VSiP", "space_group": "C2/m", "property": "plasma frequency and Fermi velocity", "method": {"name": "r²SCAN", "program": "The DFT code and BoltzTraP2 26.3.1", "known_error": "In our tests on 28 metals, its plasma frequencies missed the measured ones by 13% in the median and were mostly too high, most of all in the magnets Fe and FeSn, at 1.7 and 2.6 times the measured."}, "notes": ["BoltzTraP2 interpolated the bands from 765 irreducible k-points. The sums over the Fermi surface are at 300 K, without spin–orbit coupling. The plasma frequency is Drude's, unscreened. All electrons are taken to have one mean free path λ, which isn't calculated. Correlations that make electrons heavier are left out."], "values": {"plasma_frequency_eV": 2.39, "rms_fermi_velocity_1e5_m_per_s": 3.79, "resistivity_times_mean_free_path_1e-16_ohm_m2": 37.2, "lowest_plasma_frequency_eV": 2.2, "highest_plasma_frequency_eV": 2.61, "resistivity_times_mean_free_path_along_best_axis_1e-16_ohm_m2": 33.4, "resistivity_times_mean_free_path_along_worst_axis_1e-16_ohm_m2": 43.8}, "structure": {"cell": {"a": 8.155, "b": 3.113, "c": 6.279, "beta": 112.71}, "sites": [["V", "4i", 0.0017, 0, 0.2633], ["Si", "4i", 0.3391, 0, 0.9248], ["P", "4i", 0.3359, 0, 0.4075]], "relaxed_in": "r²SCAN", "starting_structure": "a calculated one from the Alexandria database"}, "ground_state": {"method": "r²SCAN", "program": "dft", "energy_above_hull_meV_per_atom": 121, "magnetic_order": "none"}, "notes_on_the_results": {"notes": ["The plasma frequency is 2.61 eV along b, 2.34 normal to the bc plane and 2.20 along c, with a root mean square of 2.39. On their own k-mesh, these sums have 0.19 states per eV and atom at the Fermi level.", "The resistivity times λ is 33.4 × 10⁻¹⁶ Ω m² along b, 35.9 at 4° from the normal to the bc plane and 43.8 at 4° from c, with a harmonic mean of 37.2."]}, "run_times": {"this_property": ["r²SCAN single point with band energies (6 atoms, 675 k-points, bands at 262 k-points): 12 s on 4 vCPUs (AMD EPYC).", "r²SCAN single point with band energies, 2 runs (6 atoms, 675 k-points): 7 s (bands at 320 k-points) and 8 s (bands at 765 k-points) on 16 vCPUs (AMD EPYC).", "BoltzTraP2, band interpolation and Boltzmann transport, 2 runs (6 atoms, 4 bands): 5 s (262 irreducible k-points) and 6 s (765 irreducible k-points) on 4 vCPUs (AMD EPYC).", "Together these used 5.5 vCPU-minutes."]}}